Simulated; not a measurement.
{"material": "AlN with Mg on 8.33% of the cation sites and Hf on 8.33% of the cation sites, as a (0001) film at -1% biaxial strain", "series": ["AlN with 4 Mg on cation sites and 4 X on cation sites, in a cell of 48 formula units, as a film at -1% strain: the element X changes", "AlN with 4 Mg on cation sites and 4 Hf on cation sites, in a cell of 48 formula units, as a film: the strain changes", "AlN with 4 X on cation sites and 4 Hf on cation sites, in a cell of 48 formula units, as a film at -1% strain: the element X changes", "AlN with n Mg on cation sites and n Hf on cation sites, in a cell of 48 formula units, as a film at -1% strain: the number n changes"], "method": "Plane-wave PAW DFT in our DFT code, with static nuclei, in a neutral periodic cell of 48 formula units, Al40Mg4Hf4N48. Structures were searched with the learned potential PET-MAD, which also proposed the steps, and relaxed on r²SCAN+rVV10's forces at the k-point (¼, ¼, ¼). Values in r²SCAN, PBEsol and LDA are each relaxed again in that functional, on its own lattice, and HSE06's are single points on the r²SCAN+rVV10 structures. Energies, gaps and charges are taken on four k-points that include Γ, after a search for lower electronic states, which also tries spin in the main method, and in the others if the gap is narrow. A gap is between the last filled and the first empty level there, a defect's included. The smooth cutoff is centred at 570 eV, or 510 eV in HSE06. The film is a bulk cell with no surfaces, whose plane is held at this strain from the same composition's stress-free wurtzite phase (positive is tensile). Its height is free. The cations are in one fixed quasi-random arrangement. Coordinations are Hoppe's effective ones, with their weighted bond lengths. The layered structure is the wurtzite's own cell, relaxed with each column's mean buckling held at zero, so it needn't be a minimum. Two cells' levels are lined up by the mean electrostatic potential at their N atoms. There is no vibrational, surface or interface energy.", "known_errors": ["The checks against measurements give mean differences, for r²SCAN+rVV10 unless another method is named. Our marks were set beforehand. A value's is in brackets, and changes between compositions or stresses have to be within 50% of their size, with 80% going the right way.", "The lattice constant a, against AlScN and GaScN films: 0.8% off on 13 values (mark 1%); the changes are 31% off; 9 of 9 go the right way. This met our marks.", "The ratio c/a, against AlScN, AlBN, GaScN and ZnMgO films: 0.9% off on 20 values (mark 1.5%); the changes are 33% off; 12 of 12 go the right way. This met our marks.", "The HSE06 gap, against AlScN, AlBN, AlYN and ZnMgO films: 12% off on 13 values (mark 10%); the changes are 39% off; 7 of 8 go the right way. This missed our marks.", "The dopant's share past which rock salt is lower than wurtzite, against where it first appears in films: 33% off on 4 values (mark 25%). This missed our marks. It's 49% against 35 to 40% in AlScN, 37% against 58% in ZnMgO, and 19% against 30% in AlCrN.", "Other dopants weren't checked, nor the effects of vacancies or strain.", "VASP's r²SCAN+rVV10 differs by 1% on 7 energies (of 339 meV per formula unit on average).", "In undoped crystals, on 33 energies (of 350 meV per formula unit on average), the differences from the RPA are 3% for r²SCAN+rVV10, 5% for r²SCAN, 9% for PBEsol, 6% for LDA and 4% for HSE06.", "A doped cell's stress-free phases are searched twice, the second time harder. So a lower form may remain.", "Another quasi-random arrangement of the dopants changed 36 energies between phases by 5% on average, and 27 meV per formula unit at most."], "energy_over_the_wurtzite_phase_meV_per_formula_unit": {"layered hexagonal (held flat)": {"r²SCAN+rVV10": 396.7, "r²SCAN": 401.1, "PBEsol": 361.1, "LDA": 367.7, "HSE06": 394.4, "methods_agree_on_the_sign": "yes"}}, "lowest_of_these": {"r²SCAN+rVV10": "wurtzite", "r²SCAN": "wurtzite", "PBEsol": "wurtzite", "LDA": "wurtzite", "HSE06": "wurtzite"}, "changes": {"from": "AlN with Mg on 8.33% of the cation sites and Hf on 8.33% of the cation sites, as a (0001) film at 0% biaxial strain", "the layered hexagonal (held flat) phase's energy over the wurtzite phase's, in meV per formula unit": {"r²SCAN+rVV10": 73.8, "r²SCAN": 72.2, "PBEsol": 72.2, "LDA": 75.4, "HSE06": 72.5, "methods_agree_on_the_sign": "yes"}, "the wurtzite phase's gap, in eV": {"r²SCAN+rVV10": 0.02, "r²SCAN": 0.02, "PBEsol": 0.02, "LDA": 0.03, "HSE06": 0.02, "methods_agree_on_the_sign": "too close to tell"}, "the wurtzite phase's last filled and first empty levels, in eV": {"HSE06": [-0.08, -0.07]}}, "phases": {"wurtzite": {"search": "PET-MAD relaxed 17 starts, of which 17 kept this phase, and r²SCAN+rVV10 refined 1.", "r²SCAN+rVV10": {"a_A": 3.139, "c_A": 5.036, "c_over_a": 1.604, "mean_u": 0.3829, "least_and_most_buckling_of_a_column_A": [0.37, 0.66], "volume_per_cation_site_A3": 21.49, "by_element": {"Al": {"coordination": 4.0, "bond_A": 1.887, "bader_charge_e": 2.5}, "Mg": {"coordination": 4.0, "bond_A": 2.041, "bader_charge_e": 1.69}, "Hf": {"coordination": 4.0, "bond_A": 2.029, "bader_charge_e": 2.32}, "N": {"coordination": 3.9, "bond_A": 1.905, "bader_charge_e": -2.42}}, "mean_stress_in_the_plane_GPa": -4.3}, "r²SCAN": {"a_A": 3.143, "c_A": 5.044}, "PBEsol": {"a_A": 3.148, "c_A": 5.043}, "LDA": {"a_A": 3.123, "c_A": 5.002}, "gap_eV": {"r²SCAN+rVV10": 3.18, "r²SCAN": 3.2, "PBEsol": 2.73, "LDA": 2.73, "HSE06": 3.97}}, "layered hexagonal (held flat)": {"r²SCAN+rVV10": {"a_A": 3.139, "c_A": 4.529, "c_over_a": 1.443, "mean_u": 0.5, "least_and_most_buckling_of_a_column_A": [0.0, 0.0], "volume_per_cation_site_A3": 19.33, "by_element": {"Al": {"coordination": 3.4, "bond_A": 1.812, "bader_charge_e": 2.52}, "Mg": {"coordination": 3.9, "bond_A": 1.961, "bader_charge_e": 1.7}, "Hf": {"coordination": 4.1, "bond_A": 1.997, "bader_charge_e": 2.32}, "N": {"coordination": 3.4, "bond_A": 1.832, "bader_charge_e": -2.44}}, "mean_stress_in_the_plane_GPa": -36.2}, "r²SCAN": {"a_A": 3.143, "c_A": 4.55}, "PBEsol": {"a_A": 3.148, "c_A": 4.518}, "LDA": {"a_A": 3.123, "c_A": 4.466}, "gap_eV": {"r²SCAN+rVV10": 2.34, "r²SCAN": 2.38, "PBEsol": 1.89, "LDA": 1.82, "HSE06": 3.08}, "last_filled_and_first_empty_levels'_shifts_from_the_wurtzite_phase_eV": {"HSE06": [1.26, 0.37]}}}, "r²SCAN+rVV10_structure_of_the_wurtzite_phase": {"cell_A": [[9.418, 0.0, 0.0], [0.0, 10.875, 0.0], [0.0, 0.0, 10.072]], "fractional_positions": {"Al": "0.9994 0.9997 0.9979; 0.1658 0.2466 0.9978; 0.0018 0.1615 0.2507; 0.1642 0.4076 0.2490; 0.9990 0.9988 0.5015; 0.1636 0.2450 0.5018; 0.9996 0.1654 0.7498; 0.1643 0.4121 0.7522; 0.0051 0.5024 0.9941; 0.1599 0.7556 0.9955; 0.0017 0.6725 0.2542; 0.1627 0.9251 0.2516; 0.9968 0.5007 0.5085; 0.1607 0.7584 0.5049; 0.0004 0.6684 0.7494; 0.1651 0.9197 0.7504; 0.3327 0.0001 0.9967; 0.5014 0.2483 0.9989; 0.3319 0.1677 0.2493; 0.5010 0.4030 0.2482; 0.5025 0.2429 0.5017; 0.3342 0.1630 0.7500; 0.3324 0.4922 0.0010; 0.4999 0.7555 0.9904; 0.5014 0.9295 0.2544; 0.5029 0.7585 0.5099; 0.4985 0.9195 0.7506; 0.8324 0.2459 0.9927; 0.6663 0.1594 0.2523; 0.6691 0.9981 0.5018; 0.8334 0.2452 0.5060; 0.6651 0.1653 0.7496; 0.8349 0.4162 0.7541; 0.6630 0.4989 0.9902; 0.8386 0.7532 0.9928; 0.8363 0.9234 0.2525; 0.6719 0.4984 0.5128; 0.8369 0.7528 0.5078; 0.6696 0.6694 0.7508; 0.8356 0.9179 0.7508", "Mg": "0.3323 0.0026 0.4995; 0.5011 0.4102 0.7528; 0.3308 0.6696 0.7580; 0.6672 0.0003 0.9965", "Hf": "0.3278 0.6706 0.2286; 0.3326 0.4965 0.4957; 0.8377 0.4128 0.2450; 0.6687 0.6738 0.2490", "N": "0.9991 0.0024 0.1879; 0.1621 0.2472 0.1876; 0.9974 0.1651 0.4397; 0.1489 0.4108 0.4362; 0.9989 0.0027 0.6892; 0.1649 0.2479 0.6908; 0.0000 0.1662 0.9387; 0.1660 0.4137 0.9421; 0.0136 0.5087 0.1860; 0.1507 0.7624 0.1858; 0.9986 0.6640 0.4419; 0.1538 0.9145 0.4348; 0.0003 0.4993 0.6954; 0.1551 0.7570 0.6895; 0.0012 0.6654 0.9384; 0.1650 0.9187 0.9413; 0.3313 0.0022 0.1913; 0.5032 0.2424 0.1901; 0.3317 0.1829 0.4336; 0.5181 0.4111 0.4376; 0.3305 0.9990 0.7011; 0.4994 0.2361 0.6849; 0.3328 0.1680 0.9422; 0.4978 0.4158 0.9551; 0.3330 0.4833 0.1997; 0.5023 0.7681 0.1817; 0.3333 0.6794 0.4379; 0.5115 0.9133 0.4381; 0.3215 0.4946 0.6896; 0.5102 0.7543 0.6932; 0.3297 0.6635 0.9752; 0.4890 0.9137 0.9360; 0.6700 0.9988 0.2006; 0.8342 0.2376 0.1856; 0.6707 0.1652 0.4410; 0.8343 0.4150 0.4479; 0.6699 0.9994 0.6916; 0.8344 0.2511 0.6929; 0.6663 0.1782 0.9345; 0.8364 0.4178 0.9489; 0.6569 0.4968 0.1841; 0.8454 0.7569 0.1860; 0.6687 0.6649 0.4509; 0.8350 0.9143 0.4420; 0.6784 0.5050 0.6961; 0.8353 0.7508 0.6933; 0.6682 0.6678 0.9459; 0.8454 0.9122 0.9356"}}, "run_times": ["one phase's search with PET-MAD, and its r²SCAN+rVV10 relaxations in our DFT code, 2 runs (96 atoms): 154 to 206 s each on 8 vCPUs (AMD EPYC).", "one phase's r²SCAN+rVV10 relaxations in our DFT code as a clamped film, with starts and steps from PET-MAD (96 atoms): 140 s on 8 vCPUs (AMD EPYC).", "one route's r²SCAN+rVV10 relaxations and elastic bands in our DFT code, with starts and steps from PET-MAD (96 atoms): 570 s on 8 vCPUs (AMD EPYC 9755).", "r²SCAN+rVV10 single points in our DFT code, with a search for lower electronic states and Bader charges (96 atoms): 458 s on 8 vCPUs (AMD EPYC 9755).", "the phases, bands and saddle relaxed again in r²SCAN, in our DFT code, with steps from PET-MAD (96 atoms): 334 s on 8 vCPUs (AMD EPYC 9755).", "r²SCAN single points in our DFT code, with a search for lower electronic states (96 atoms): 166 s on 8 vCPUs (AMD EPYC 9755).", "the phases, bands and saddle relaxed again in PBEsol, in our DFT code, with steps from PET-MAD (96 atoms): 309 s on 8 vCPUs (AMD EPYC 9755).", "PBEsol single points in our DFT code, with a search for lower electronic states (96 atoms): 39 s on 8 vCPUs (AMD EPYC 9755).", "the phases, bands and saddle relaxed again in LDA, in our DFT code, with steps from PET-MAD (96 atoms): 350 s on 8 vCPUs (AMD EPYC 9755).", "LDA single points in our DFT code, with a search for lower electronic states (96 atoms): 65 s on 8 vCPUs (AMD EPYC 9755).", "HSE06 single points in our DFT code, with a search for lower electronic states (96 atoms): 26 s on one H100."]}